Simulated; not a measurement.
{"defect": "a vacancy of N", "place": "4.4 Å inside the electrode from interface 1", "stack": "amorphous Al₂O₃ between TaN(001) electrodes", "series": ["A vacancy of N, in a stack of amorphous Al₂O₃ between TaN(001) electrodes, by its depth"], "model": "The clean cell has 315 atoms and an area of 126 Å², with sides of 11.2 and 11.2 Å. It repeats the electrode and the oxide with no vacuum, so it's a shorted capacitor with two interfaces, whose outer planes of metal are 17.7 Å apart. The electrode is 5 atomic planes of stoichiometric rock-salt TaN(001). It has r²SCAN's lattice. The oxide has its exact formula, with no further oxygen for the electrode. So thin a glass lies partly in layers along the electrodes. The learned potential PET-MAD melted the oxide and cooled it over 19 ps to its bulk's density, with springs that kept the electrode whole and the layers from mixing. r²SCAN took one of 2 such stacks, in which less space charge was frozen than in the lowest, tried 14 local disturbances on it (none of the last round lowered it by over 0.06 eV), and relaxed its atoms and period. It is one model, and a real interface has many structures. A barrier comes from a straight line through the oxide's inner potentials, extended towards the metal, though in a glass they can bend. ", "method": "Plane-wave PAW DFT, with waves that fade out about a cutoff of 510 eV and end at 561, a shifted 2×2×1 k-mesh and 0.2 eV of Gaussian smearing, extrapolated to none. The meta-GGA r²SCAN relaxed all the atoms. The screened hybrid HSE06, the meta-GGA LAK and the GGA PBEsol are single points on its structures. Each functional's last run had a search for lower electronic states, and a free spin unless a note says otherwise. A hybrid gives the oxide the widest gap of these, and is the least suited to the metal. The learned potential PET-MAD relaxed 16 starts at this site. r²SCAN relaxed 1 of the resulting forms. Before r²SCAN's lowest form was chosen, another learned potential relaxed 64 distortions of the best so far, which gave no new form to try. The lattice is the clean stack's. Every formation energy includes r²SCAN's step to a 4×4×1 mesh, which is −0.01 eV. The oxide's band edges are its bulk's in the same functional, lined up by the potential at its inner atoms. A glass's lie in the tails of its bands. The cell is neutral, so any charge on the defect comes from the electrodes, whose Fermi level sets it. Every value is for this cell's 8.0 × 10¹³ defects per cm², with no correction to a lone defect. Inside the oxide that density favours smaller charges, lowers a positive defect's levels and raises a negative one's. No value has vibrations or temperature.", "known_errors": "Against 10 measured barriers for electrons, in stacks with stoichiometric interfaces, HSE06 was 1.34 eV off on average (42% of their size), mostly too low. That failed our check, as it did no better between like cases than predicting no change. Against 8 measured barriers for electrons, in stacks with oxidised interfaces, HSE06 was 0.80 eV off on average (25% of their size), mostly too low. That failed our check, as it did no better between like cases than predicting no change. A defect's shift of the barrier had the measured sign in 9 of 9 cases in HSE06, as a median over sites, though 7 of those medians were under 0.1 eV. No formation energy or size of a shift was checked. Where this model's barriers differ from a real gate's, a defect inside the oxide can take another charge there, and its energy differs by about its charge times that. In r²SCAN, doubling the cell's area (at one k-point) lowered the formation energies of charged defects inside the oxide by 0.07 to 0.21 eV in HfO₂ (four cases, averaging 3.5% of their mean size) and by 0.4 to 0.5 eV in SiO₂ (three, 23%). It moved two in amorphous Al₂O₃ by −0.1 and +0.7 eV, the second of which had rebuilt the small cell's glass, and two at an interface by up to 0.06 eV. A harder search, from other random starts, agreed within 0.02 eV in 22 of 23 sampled cases, and lowered one O vacancy in a glass by 1.4 eV (23%). Both used only PET-MAD. Further starts from another learned potential lowered 5 of 50 cases by over 0.1 eV, by a median of 0.4 eV (19%) and up to 4.8, and the method says whether this case had those. No search annealed, so a lower form can still be missed, above all in a glass.", "notes": ["The clean oxide has filled states of its own in its gap, 1.7 eV under the Fermi level in r²SCAN."], "conventions": "A formation energy exchanges atoms with N₂ molecules. Edges and peaks count from the Fermi level, and the near atoms' places from the defect, with z rising through the oxide from interface 1 to 2. The barrier runs from the Fermi level to the oxide's conduction edge. The bands' shift fades towards a far electrode because the two are shorted. The barrier's shift follows that of the bands back to the nearer interface, and a positive one raises the electrode's effective work function.", "the_site_in_the_clean_stack_in_r²SCAN": [{"atom": "N56", "bonds_angstrom": ["Ta 2.15", "Ta 2.15", "Ta 2.23", "Ta 2.27", "Ta 2.30", "Ta 2.32"], "bader_charge": -1.81}], "shift_of_that_barrier_eV": {"HSE06": 0.05, "LAK": 0.05, "r²SCAN": 0.05, "PBEsol": 0.05}, "agreement_of_the_functionals": {"formation_energy": "opposite signs, with a spread of 1.20 eV, or 236% of its mean size", "shift_of_the_barrier": "the same sign in all, with a spread of 0.00 eV"}, "relaxed_structure": {"r²SCAN": {"bonds_angstrom": {"Ta76": {"N46": 2.19, "N69": 2.25, "N75": 2.25, "N98": 2.26, "N68": 2.27, "Ta88": 2.83}, "Ta66": {"N84": 2.14, "N32": 2.19, "N55": 2.22, "N62": 2.24, "N61": 2.31}, "Ta58": {"N80": 2.2, "N28": 2.21, "N55": 2.21, "N68": 2.21, "N53": 2.34}, "Ta67": {"N85": 2.14, "N33": 2.16, "N75": 2.18, "N62": 2.26, "N63": 2.33}, "Ta36": {"N46": 2.22, "N28": 2.25, "N32": 2.27, "N33": 2.28, "N4": 2.3}, "Ta88": {"N85": 2.17, "N80": 2.19, "N98": 2.25, "N84": 2.28, "N108": 2.32, "Ta76": 2.83}}, "distances_across_the_vacancy_angstrom": {"Ta58–Ta36": {"now": 2.85, "clean": 2.79}, "Ta66–Ta36": {"now": 2.84, "clean": 2.92}, "Ta76–Ta58": {"now": 2.85, "clean": 2.93}, "Ta66–Ta58": {"now": 2.86, "clean": 2.97}, "Ta66–Ta67": {"now": 2.86, "clean": 3.14}, "Ta76–Ta36": {"now": 2.89, "clean": 3.15}}, "largest_move_of_a_host_atom_angstrom": {"within 5 Å": 0.39, "beyond": 0.47}, "near_atoms_angstrom": {"Ta67": [-1.85, -0.42, -0.07], "Ta76": [-0.27, 1.94, -0.06], "Ta88": [0.19, 0.0, 1.95], "Ta66": [0.51, -2.02, -0.03], "Ta36": [0.12, -0.1, -2.09], "Ta58": [2.11, 0.36, -0.09], "N85": [-1.95, -0.36, 2.07], "N75": [-2.5, 1.66, 0.01], "N46": [-0.46, 2.04, -2.24], "N98": [-0.38, 2.16, 2.18], "N33": [-2.13, -0.42, -2.21], "N84": [0.46, -2.26, 2.1], "N62": [-1.63, -2.66, -0.03], "N80": [2.32, 0.47, 2.1], "N68": [1.92, 2.56, 0.03], "N32": [0.54, -2.32, -2.2], "N55": [2.72, -1.77, -0.07], "N28": [2.3, -2.3], "N69": [-0.84, 4.11, -0.12], "N63": [-4.16, -0.79, -0.02], "N108": [0.1, -0.01, 4.27], "N61": [1.06, -4.26, -0.05], "N4": [0.08, -0.05, -4.39], "N53": [4.4, 0.8, 0.05]}}}, "electrons": {"HSE06": {"oxide_edges_nearest_the_defect_in_the_clean_stack_eV": {"valence": -4.77}, "bader_charges": {"Ta76": 1.52, "Ta66": 1.55, "Ta58": 1.55, "Ta67": 1.58, "Ta36": 1.33, "Ta88": 1.45}, "their_changes_from_the_clean_stack": {"Ta76": -0.59, "Ta66": -0.66, "Ta58": -0.25, "Ta67": -0.43, "Ta36": -0.26, "Ta88": -0.31}, "spin_on_the_near_atoms_muB": 0.0, "shift_of_the_oxide's_bands_eV_by_distance_from_that_interface": {"4 Å": 0.04, "7 Å": 0.02, "9 Å": 0.0, "11 Å": -0.02, "14 Å": -0.02}}, "LAK": {"oxide_edges_nearest_the_defect_in_the_clean_stack_eV": {"valence": -4.11}, "bader_charges": {"Ta76": 1.57, "Ta66": 1.59, "Ta58": 1.58, "Ta67": 1.62, "Ta36": 1.39, "Ta88": 1.51}, "their_changes_from_the_clean_stack": {"Ta76": -0.6, "Ta66": -0.68, "Ta58": -0.27, "Ta67": -0.46, "Ta36": -0.27, "Ta88": -0.32}, "spin_on_the_near_atoms_muB": 0.0, "shift_of_the_oxide's_bands_eV_by_distance_from_that_interface": {"4 Å": 0.05, "7 Å": 0.02, "9 Å": 0.0, "11 Å": -0.02, "14 Å": -0.02}}, "r²SCAN": {"oxide_edges_nearest_the_defect_in_the_clean_stack_eV": {"valence": -3.94}, "bader_charges": {"Ta76": 1.5, "Ta66": 1.53, "Ta58": 1.52, "Ta67": 1.56, "Ta36": 1.32, "Ta88": 1.43}, "their_changes_from_the_clean_stack": {"Ta76": -0.58, "Ta66": -0.63, "Ta58": -0.24, "Ta67": -0.42, "Ta36": -0.26, "Ta88": -0.3}, "spin_on_the_near_atoms_muB": 0.0, "shift_of_the_oxide's_bands_eV_by_distance_from_that_interface": {"4 Å": 0.04, "7 Å": 0.01, "9 Å": 0.0, "11 Å": -0.02, "14 Å": -0.02}}, "PBEsol": {"oxide_edges_nearest_the_defect_in_the_clean_stack_eV": {"valence": -3.54, "conduction": 0.08}, "bader_charges": {"Ta76": 1.42, "Ta66": 1.46, "Ta58": 1.45, "Ta67": 1.47, "Ta36": 1.26, "Ta88": 1.35}, "their_changes_from_the_clean_stack": {"Ta76": -0.54, "Ta66": -0.58, "Ta58": -0.23, "Ta67": -0.39, "Ta36": -0.26, "Ta88": -0.29}, "spin_on_the_near_atoms_muB": 0.0, "shift_of_the_oxide's_bands_eV_by_distance_from_that_interface": {"4 Å": 0.04, "7 Å": 0.01, "9 Å": 0.0, "11 Å": -0.02, "14 Å": -0.02}}}, "run_times": ["search of the defect's forms with the learned potential PET-MAD (314 atoms): 245 s on 16 vCPUs (Intel Xeon).", "relaxation with r²SCAN, 3 runs (314 to 315 atoms): 122 to 2,356 s each on 16 vCPUs (AMD EPYC, Intel Xeon 6975P-C).", "single point with r²SCAN, 3 runs (314 to 315 atoms): 349 to 1,518 s each on 32 vCPUs (AMD EPYC, AMD EPYC 9755).", "relaxations with a learned potential, and not DFT (314 atoms): 11 s on one shared H100.", "single point with r²SCAN (314 atoms): 19 s on one H100.", "single point with HSE06 (315 atoms): 207 s on one H200.", "single point with HSE06 (314 atoms): 231 s on one H100.", "single point with LAK (315 atoms): 772 s on 32 vCPUs (AMD EPYC).", "single point with LAK (314 atoms): 51 s on one H100.", "single point with PBEsol (315 atoms): 414 s on 32 vCPUs (AMD EPYC).", "single point with PBEsol (314 atoms): 29 s on one H100."]}